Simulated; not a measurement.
{"formula": "Sr2CeO4", "space_group": "Pbam", "property": "surface energy and band edges", "of": {"face": "(1 1 0)", "termination": "Sr, with O at 0.25 Å beneath it as cut"}, "method": {"name": "r²SCAN on a slab, with HSE06 for the band edges that are marked so", "program": "dft", "known_error": "In our tests on ten faces, ionisation energies were on average 0.4 eV off in HSE06 and 0.8 in r²SCAN, and up to 1.1 and 1.7 too low (MgO), and seven faces' affinities 0.3 and 0.4 eV off on average, and up to 0.9 and 1.2; the surface energy is untested."}, "notes": ["The band edges are the crystal's own, and leave out the face's states in the gap.", "The cut breaks 18.4 Sr–O (2.50 to 2.63 Å) bonds per nm², for the two new faces together.", "The slab is bare and stoichiometric. A learned potential (PET-OMat) chose its cut and starting positions, from which r²SCAN relaxed it, with its middle held. A reconstruction may have been missed.", "The remaining notes are on the crystal's structure and ground state.", "The gap in r²SCAN is typically 20 to 30% too narrow, by our tests."], "values": {"surface_energy_J_per_m2": 1.06, "ionisation_energy_eV": 3.86, "electron_affinity_eV": 1.32, "ionisation_energy_hse06_eV": 4.58, "electron_affinity_hse06_eV": 0.4, "gap_at_face_eV": 2.33, "filled_surface_states_above_valence_top_eV": 0.21, "tensile_surface_stress_averaged_over_directions_N_per_m": -0.2, "outer_atoms_move_out_from_slab_middle_A": {"Sr": -0.22}}, "structure": {"cell": {"a": 6.118, "b": 10.336, "c": 3.617}, "sites": [["Sr", "4g", 0.0637, 0.3207, 0], ["Ce", "2b", 0, 0, 0.5], ["O", "4g", 0.2267, 0.0431, 0], ["O", "4h", 0.1434, 0.8058, 0.5]], "relaxed_in": "r²SCAN", "starting_structure": "a calculated one from the Materials Project", "slab": {"atoms": 42, "thickness_A": 15.8, "surface_cell": {"a": 3.62, "b": 12.01, "gamma": 90.0}}}, "ground_state": {"method": "r²SCAN", "program": "dft", "energy_above_hull_meV_per_atom": 0, "magnetic_order": "none"}, "run_times": {"this_property": ["The learned potential PET-OMat, first guess at the structure, which DFT may not use (14 atoms): 7 s on 4 vCPUs (Intel Xeon).", "The learned potential PET-OMat, screening and relaxations of candidate slabs, 4 runs (at most 128 atoms): from 45 s (1 face) to 5.8 min (13 faces) on 16 vCPUs, summing to 8.5 min.", "r²SCAN relaxation in a fixed cell (28 atoms, 15 k-points, cell with vacuum, 5 steps): 67 s on 4 vCPUs (Intel Xeon Platinum 8488C).", "r²SCAN relaxation in a fixed cell, 5 runs (cell with vacuum): from 18 s (28 atoms, 10 k-points, 5 steps) to 41 s (42 atoms, 15 k-points, 4 steps) on 16 vCPUs (AMD EPYC), summing to 2.5 min.", "r²SCAN single point, 10 runs: from 13 s (14 atoms, 72 k-points) to 1.7 min (28 atoms, 24 k-points, cell with vacuum) on 4 vCPUs, summing to 6.7 min.", "r²SCAN single point, 2 runs (42 atoms, cell with vacuum): 25 s (12 k-points) and 29 s (24 k-points) on 16 vCPUs (AMD EPYC).", "r²SCAN single point with band energies, 3 runs (42 atoms, cell with vacuum): from 40 s to 57 s (both of those: 12 k-points, bands at 21 k-points) on 16 vCPUs (AMD EPYC), summing to 2.5 min.", "r²SCAN single point with band energies, 2 runs (14 atoms, bands at 1 k-point): 8 s (30 k-points) and 11 s (48 k-points) on 4 vCPUs (AMD EPYC).", "HSE06 single point with band energies (14 atoms, 48 k-points, bands at 2 k-points): 46 s on 16 vCPUs (AMD EPYC).", "HSE06 single point, 3 runs (28 atoms, cell with vacuum): from 2.7 min (4 k-points) to 6.9 min (8 k-points) on 16 vCPUs (AMD EPYC), summing to 15 min.", "Together these used 8.5 vCPU-hours.", "These runs were for 3 cuts of its faces together."]}}